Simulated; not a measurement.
{"formula": "FeNb2O6", "space_group": "Pbcn", "property": "band gap", "method": {"name": "HSE06, without phonons or spin–orbit coupling", "program": "dft", "known_error": "In our tests on 44 magnetic insulators of 3d metals, HSE06 missed the measured gap, mostly an edge of absorption, by 0.7 eV on average, and was usually too wide."}, "notes": ["Those differ slightly, which adds to the error of any difference between the runs, and can by itself fail a check.", "HSE06's band edges were sought on its k-mesh, at points where the ground state's bands lie at or near their edges, and where its own levels pointed to a narrower gap. So a place that symmetry doesn't fix is usually taken from those bands, and is only rough.", "Coordinates of k are in the reciprocal axes of the conventional cell.", "The remaining notes are on the crystal's structure and ground state.", "r²SCAN+U can choose the wrong magnetic order, or give one to a crystal that really has none."], "caution": "The crystal's structure or ground state is in some doubt; see the notes after the results.", "values": {"band_gap_eV": 2.37, "gap_type": "direct", "valence_top_at": "near k = (0.5, 0, 0.1)", "conduction_bottom_at": "near k = (0.5, 0, 0.1)", "least_direct_gap_eV": 2.37, "sizes_of_the_largest_moments_within_atomic_spheres_μB": {"Fe": 3.49}}, "measured": ["Measured: optical gap 2.08 eV (columbite, Fe2+ to Nb5+ charge-transfer transition).", "Measured: ordered moment 3.87 μB (for Fe, 4.2 K)."], "structure": {"cell": {"a": 14.284, "b": 5.765, "c": 5.051}, "sites": [["Fe", "4c", 0, 0.168, 0.25], ["Nb", "8d", 0.1607, 0.3171, 0.7453], ["O", "8d", 0.0807, 0.1155, 0.8985], ["O", "8d", 0.0966, 0.3987, 0.4234], ["O", "8d", 0.2444, 0.3736, 0.0724]], "relaxed_in": "r²SCAN+U (U = 2.5 eV on Fe)", "starting_structure": "a measured one from the Crystallography Open Database"}, "ground_state": {"method": "r²SCAN+U", "program": "dft", "energy_above_hull_meV_per_atom": 0, "band_gap_eV": 1.9, "magnetic_order": "antiferromagnetic", "kind_of_order_is_decided_in_this_method": false}, "notes_on_the_results": {"notes": ["The valence bands are as high at Γ, to within 0.01 eV.", "The remaining notes are on the crystal's structure and ground state.", "The magnetic order is undecided, since the lowest states are too close to rank with confidence.", "The gap depends on the order: in r²SCAN+U and on the same k-points, another state, with a net moment of 4.0 μB per formula unit, has a gap that is 0.11 eV narrower."]}, "run_times": {"this_property": ["HSE06 single point with band energies (36 atoms, 18 k-points, bands at 2 k-points, spin-polarised): 2.2 min on 16 vCPUs (AMD EPYC).", "PBEsol+U single point (36 atoms, 9 k-points, spin-polarised): 7 s on 16 vCPUs (Intel Xeon).", "PBEsol+U single point (36 atoms, 9 k-points, spin-polarised): 9 s on 4 vCPUs (AMD EPYC 9R05).", "PBEsol+U search for the lowest filling of the orbitals (36 atoms, 9 k-points, spin-polarised, light settings): 3.8 min on 4 vCPUs (Intel Xeon 6975P-C).", "HSE06 single point with band energies (36 atoms, 18 k-points, bands at 2 k-points, spin-polarised): 10 min on 16 vCPUs (AMD EPYC).", "Together these used 3.6 vCPU-hours."]}}